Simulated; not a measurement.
{"formula": "Al5P3S3", "space_group": "Pmm2", "property": "spin–orbit splittings at the band edges", "method": {"name": "r²SCAN with spin–orbit coupling", "program": "dft", "known_error": "In our tests on 11 semiconductors with no atom heavier than tellurium, r²SCAN's split-off energies were typically 5% under the measured ones (in Carrier and Wei, arXiv:cond-mat/0403409), while its gaps are usually too narrow, and its spin splittings have had only one test against measurement (Sakano et al., arXiv:1205.3005)."}, "notes": ["The bands, and so the gap, were made self-consistent with spin–orbit coupling, with no atom moved.", "Coordinates of k are in the reciprocal axes of the conventional cell.", "The remaining notes are on the crystal's structure and ground state.", "The gap in r²SCAN is typically 20 to 30% too narrow, by our tests."], "structure": {"cell": {"a": 3.793, "b": 11.369, "c": 5.44}, "sites": [["Al", "1a", 0, 0, 0], ["Al", "2g", 0, 0.3432, 0.0155], ["Al", "2h", 0.5, 0.171, 0.5041], ["P", "1c", 0.5, 0, 0.2571], ["P", "2g", 0, 0.1739, 0.7588], ["S", "1b", 0, 0.5, 0.7837], ["S", "2h", 0.5, 0.336, 0.2645]], "relaxed_in": "r²SCAN", "starting_structure": "a calculated one from the Alexandria database"}, "values": {"r²SCAN_gap_without_the_coupling_eV": 1.99, "r²SCAN_gap_with_the_coupling_eV": 1.99, "valence_top_at": "Γ", "conduction_bottom_at": "zone-boundary point k = (0.5, 0.5, 0)", "valence_spin_splitting_meV": 0, "valence_spin_splitting_coefficient_α_eV_Å": "under 0.05", "conduction_spin_splitting_meV": 0, "conduction_spin_splitting_coefficient_α_eV_Å": "under 0.05"}, "ground_state": {"method": "r²SCAN", "program": "dft", "energy_above_hull_meV_per_atom": 11, "magnetic_order": "none"}, "notes_on_the_results": {"notes": ["Without the coupling, neither edge is a threefold level that lies clear of the other bands, so no split-off energy is given.", "Spins at the valence edge: the band's two branches lie within 1 meV of each other. Near Γ they have no splitting that is linear in k, or one with a coefficient under 0.05 eV Å. The fit gives about 0.018, which is too small to be resolved here.", "Spins at the conduction edge: the band's two branches lie within 1 meV of each other. Near the zone-boundary point k = (0.5, 0.5, 0) they have no splitting that is linear in k, or one with a coefficient under 0.05 eV Å. The fit gives about 0.005, which is too small to be resolved here."]}, "run_times": {"this_property": ["r²SCAN+SOC single point with band energies (11 atoms, 40 k-points, with a search for the band edges over many further k-points): 23 s on 16 vCPUs (AMD EPYC)."]}}